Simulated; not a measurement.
{"formula": "LiC6", "space_group": "P6/mmm", "property": "relaxed structure and formation energy", "method": {"name": "r²SCAN", "program": "dft", "known_error": "On alloys and other crystals with few anions or none in our tests, it missed measured formation enthalpies by 0.05 eV per atom and volumes by 1.5% on average. Its competing phases and elements may have used one too. Put on one zero, their energies agreed within 0.13 meV per atom in nine of ten, but about one magnetic run in fifty ended in another state."}, "notes": ["A learned potential took the relaxation's first steps, and DFT finished it. No distortion of lower symmetry was looked for, except any that an order of spins or orbitals brings, so the crystal may be unstable against one.", "The hull is built from a list of measured and predicted phases of these elements, in the same method. Most of those were relaxed by a learned potential and then loosely by DFT, which in a few left the potential's cell as it was.", "The states at the Fermi level are averaged over about 0.1 eV.", "The formation energy is relative to bcc Li and graphite.", "Our list of phases has no other structure of this formula, so none was compared."], "values": {"formation_energy_eV_per_atom": -0.027, "energy_above_hull_meV_per_atom": 2, "cohesive_energy_eV_per_atom": 6.78, "band_gap_eV": 0.0, "states_at_fermi_level_per_eV_per_atom": 0.16, "unenhanced_sommerfeld_coefficient_mJ_per_K2_per_mol_of_atoms": 0.37, "density_g_per_cm3": 2.22, "volume_Å3_per_atom": 8.45, "magnetic_order": "none", "dimensions_of_bonding": 3, "is_polar": false, "nearest_neighbours_Å": {"C–C": 1.43, "Li–C": 2.33}, "neighbours": {"Li": "12 C at 2.33 Å", "C": "3 C (1 at 1.43 and 2 at 1.44 Å) and 2 Li at 2.33 Å"}, "shortest_distances_of_other_pairs_Å": {"Li–Li": 3.68}, "lowest_mixture_of_other_formulas": [{"formula": "LiC12", "space_group": "P6/mmm", "share_of_atoms": 0.867, "formation_energy_eV_per_atom": -0.017, "structure_is_from": "the Materials Project"}, {"formula": "Li4C3", "space_group": "C2/m", "share_of_atoms": 0.133, "formation_energy_eV_per_atom": -0.101, "structure_is_from": "OQMD"}], "energy_above_that_mixture_meV_per_atom": 2}, "measured": ["The measured quadrupole coupling of its Li atoms is 0.046 MHz, for ⁷Li, by nuclear magnetic resonance, on lithium-intercalated highly oriented pyrolytic graphite (Grosu et al., arXiv:2107.11137, 2021).", "The measured voltage against the metal of its Li atoms is about 0.08 V, between stage 1 and ordered stage 2, at 23 °C, by galvanostatic cycling, on a composite graphite electrode (Sethuraman et al., arXiv:1108.0846, 2011).", "Measured: Sommerfeld coefficient 0.43 mJ/(K²·mol of atoms) (low-temperature specific heat).", "Measured: Sommerfeld coefficient 0.5 mJ/(K²·mol of atoms) (stage 1, low-temperature specific heat).", "Measured: band gap 0 eV (a metal, no gap)."], "structure": {"cell": {"a": 4.306, "c": 3.681}, "sites": [["Li", "1a", 0, 0, 0], ["C", "6k", 0.3336, 0, 0.5]], "relaxed_in": "r²SCAN", "before_relaxation": {"source": "a calculated one from the Materials Project", "space_group": "P6/mmm", "cell": {"a": 4.307, "c": 3.65}, "sites": [["Li", "1a", 0, 0, 0], ["C", "6k", 0.3336, 0, 0.5]]}}, "notes_on_the_results": {"notes": ["The relaxed crystal is itself among the listed phases, one from the Materials Project, and the Materials Project or the COD lists a sample in its space group.", "No moments survive from a start with parallel spins."]}, "run_times": {"relaxation_and_ground_state": ["r²SCAN single point, 4 runs (7 atoms): from 4 s (162 k-points, spin-polarised) to 7 s (2,016 k-points) on 4 vCPUs (AMD EPYC), summing to 19 s.", "r²SCAN relaxation (7 atoms, 810 k-points, 8 steps): 6 s on 4 vCPUs (AMD EPYC).", "r²SCAN relaxation (7 atoms, 2,016 k-points, 6 steps): 6 s on 16 vCPUs (AMD EPYC).", "r²SCAN single point with band energies (7 atoms, 891 k-points, bands at 282 k-points): 5 s on 4 vCPUs (AMD EPYC).", "Together these used 3.6 vCPU-minutes."]}}